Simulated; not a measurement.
{"material": "amorphous Fe₇₂Nb₁₁Si₉B₈", "nominal_atomic_percent": {"B": 8.0, "Fe": 72.0, "Nb": 11.0, "Si": 9.0}, "how_its_cells_were_made": "The learned potential PET-OMat-S 1.0 cooled 4 melts of about 100 atoms (starting temperature 2800 to 3100 K) at 78 to 85 K/ps, with its pressure corrected to DFT's, to 45% of their starting temperature, and then to 300 K in a few ps. VASP, in r²SCAN at one k-point, with collinear spin from a ferromagnetic start, then relaxed each glass's atoms and volume at 0 K. So fast a quench leaves more disorder than a real glass has, and the composition may really crystallise or unmix.", "cell": "Number 1 of 4. One cell's values scatter about the glass's.", "atoms_in_the_cell": {"B": 8, "Fe": 70, "Nb": 10, "Si": 9}, "structure": {"method": "A learned potential's quench, relaxed in r²SCAN by VASP.", "cubic_cell_side_angstrom": 10.536, "positions_angstrom": {"B": [[6.58, 6.96, 3.82], [0.08, 3.13, 3.79], [7.11, 0.49, 9.65], [0.3, 2.57, 5.51], [9.85, 3.68, 9.38], [9.21, 2.39, 8.39], [3.25, 1.41, 5.62], [7.47, 8.14, 0.71]], "Fe": [[5.69, 8.46, 6.94], [8.92, 4.72, 0.37], [9.98, 1.15, 4.15], [9.26, 0.14, 8.98], [3.29, 10.35, 6.97], [6.72, 1.5, 1.29], [5.68, 10.43, 3.24], [0.74, 8.48, 1.61], [5.38, 0.05, 8.38], [6.93, 8.82, 9.31], [1.99, 8.25, 6.82], [9.83, 1.34, 6.82], [9.91, 5.85, 9.01], [0.38, 3.29, 0.74], [4.94, 8.11, 2.62], [10.53, 3.72, 7.32], [8.58, 6.48, 4.12], [7.96, 0.7, 5.31], [9.52, 4.74, 2.72], [7.29, 8.56, 2.67], [2.8, 9.89, 1.6], [0.11, 0.5, 0.79], [4.39, 4.46, 5.58], [7.75, 6.54, 9.99], [4.68, 6.55, 4.4], [1.38, 0.4, 5.44], [0.3, 4.88, 5.07], [1.72, 8.63, 4.33], [8.38, 2.24, 10.28], [6.23, 4.63, 3.83], [2.38, 6.11, 5.13], [7.66, 9.95, 7.31], [2.24, 3.24, 5.07], [2.99, 3.8, 0.86], [3.66, 5.71, 9.64], [3.16, 7.77, 0.63], [8.29, 10.1, 0.7], [1.39, 4.34, 9.24], [3.56, 4.54, 3.37], [1.71, 7.04, 9.09], [4.38, 2.21, 7.21], [5.56, 2.04, 9.66], [9.84, 9.64, 6.06], [10.44, 7.42, 5.5], [9.55, 8.27, 10.14], [1.36, 4.59, 2.87], [8.07, 7.51, 7.69], [9.32, 2.23, 2.14], [0.41, 6.72, 3.33], [3.34, 0.11, 3.94], [5.9, 6.56, 8.5], [7.3, 1.73, 7.8], [0.51, 1.83, 9.28], [1.89, 2.11, 7.25], [6.82, 2.13, 3.69], [5.19, 4.37, 7.85], [1.24, 9.33, 9.91], [10.36, 8.14, 7.89], [5.14, 3.42, 2.05], [4.49, 2.35, 4.2], [5.53, 7.26, 0.24], [2.7, 4.52, 7.24], [2.73, 7.03, 2.88], [7.38, 8.62, 5.11], [6.3, 3.03, 5.97], [9.15, 5.78, 6.55], [7.01, 6.09, 1.91], [9.58, 8.97, 3.61], [3.92, 8.58, 5.25], [9.14, 7.19, 1.71]], "Nb": [[6.62, 5.93, 6.03], [5.46, 9.88, 0.54], [5.96, 4.52, 10.38], [8.63, 3.49, 5.17], [1.88, 2.09, 2.56], [7.85, 4.32, 8.23], [0.94, 6.03, 0.78], [5.52, 0.33, 5.76], [3.01, 0.77, 9.77], [3.99, 8.47, 8.9]], "Si": [[8.08, 0.26, 2.95], [0.88, 6.01, 7.16], [7.5, 3.69, 1.93], [4.03, 6.56, 6.95], [1.0, 10.39, 7.82], [0.95, 10.35, 3.03], [4.36, 5.8, 1.59], [3.49, 3.28, 9.14], [4.24, 1.33, 1.71]]}}, "density": {"method": "The volume that VASP's r²SCAN gave after the learned potential's quench.", "known_error": "Against 31 measured amorphous metals it was 3% high on average, and its root-mean-square error in a change was 9%.", "g_per_cm3": 7.35}}